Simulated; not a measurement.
{"reaction": "BMe2(OH) → BMe2 + OH", "what": "Loss of OH from hydroxydimethylborane as a radical, in the gas", "ligands": {"Me": "methyl", "OH": "hydroxo"}, "about": "Each species is calculated as one uncharged molecule in vacuum, in its lowest form found, whatever its form in a real solid, liquid or vapour. Molecules are chosen to fill series, and some have never been made.", "series": ["Loss of OH from MMe2(OH) as a radical, in the gas", "Loss of X from BMe2X as a radical, in the gas", "Loss of OH from B(OH)Z2 as a radical, in the gas", "Loss of OH from B(OH)ₙMe₃₋ₙ as a radical, in the gas"], "method": {"program": "The DFT code, in Gaussian basis sets, with all electrons and scalar relativity (X2C).", "structures": "Shapes, conformers and spins were searched with the learned potential OrbMol-v2. The lowest few of each spin were then relaxed in PBE0-D3(BJ), which also gave the harmonic vibrations. That used x2c-TZVPPall on C and H, and the energies' basis on other atoms.", "energies": "Single points on those structures, each with a search for lower electronic states, in x2c-TZVPPall (quadruple zeta from K on) with added diffuse functions, and with no counterpoise correction. Open shells are unrestricted, and so is a singlet where that lowers it. Each species has the spin that is lowest in ωB97M-V, which is the main method. ωB97M(2) is a double hybrid.", "CCSD(T)": "On restricted Hartree–Fock orbitals, in x2c-TZVPPall, plus MP2's change on going to x2c-QZVPPall with added diffuse functions. Hf to Hg instead have cc-pwCVTZ-PP and cc-pwCVQZ-PP, with core potentials. The valence is correlated, with any shells just under it, and the rest is frozen. It isn't extrapolated to a complete basis.", "thermal_terms": "An ideal gas at 1 bar, of rigid rotors with PBE0-D3(BJ)'s unscaled harmonic vibrations. The entropy of modes under about 100 cm⁻¹ is damped by Grimme's formula. Only one conformer counts, so entropies and free energies of floppy molecules are rough. All the methods share these terms, and the spin–orbit shift.", "charges_and_bond_orders": "Intrinsic charges and spin populations come from the DFT code's own form of intrinsic atomic orbitals, and bond orders are Wiberg–Mayer indices in similar orbitals.", "spin_orbit_coupling": "Only degenerate radicals' first-order lowering is counted, from their PBE0 orbitals, or for a free atom from the DFT code's built-in PBE atom."}, "check_against_measurements": "This reaction counts as unchecked, as the check had too few cases like it. On 36 measured main-group bond enthalpies (nearly all to H, halogens or alkyls, and none of them to Ga or In), ωB97M-V is off by a mean of 10 kJ/mol (3.1%), and passes the marks that were set beforehand.", "check_of_the_search": "Of 139 random reactions that were searched again, with 2.5 times the effort and other random starts, 0 of 263 species and 2 of 32 saddles came out over 4 kJ/mol lower. The largest fall in a barrier was 41 kJ/mol (13%). The reaction enthalpies moved by a mean of 0.1 kJ/mol (0.04%). That leaves out 1 whose repeat hadn't ended.", "products_less_reactants": {"enthalpy_at_298_K_kJ_per_mol": {"ωB97M-V": 626.6, "PBE0-D3(BJ)": 604.7, "r²SCAN-D4": 596.5, "ωB97M(2)": 627.2, "CCSD(T)": 622.6}, "agreement": "The 5 values agree on its sign. They span 31 kJ/mol, or 5% of ωB97M-V's.", "its_parts_kJ_per_mol": {"ωB97M-V electronic energy": 647.1, "spin–orbit shift": -0.8, "PBE0-D3(BJ) zero-point energy": -26.6, "heating to 298 K": 6.9}, "PBE0-D3(BJ)_entropy_at_298_K_J_per_mol_K": 163, "ωB97M-V_Gibbs_energy_at_1_bar_kJ_per_mol": {"298 K": 578, "500 K": 544, "700 K": 509}, "D3(BJ)_dispersion's_part_of_PBE0's_value_kJ_per_mol": 3.1}, "the_broken_bond_in_PBE0-D3(BJ)": {"ligand": "OH", "distances_Å": {"B–O": 1.365}, "bond_order": 1.22, "relaxed_force_constant_N_per_m": 620, "ligand's_intrinsic_charge_e": -0.19, "ligand's_Bader_charge_e": -0.79, "electronic_energy_to_part_the_unrelaxed_fragments_kJ_per_mol": 630, "their_relaxation_afterwards_kJ_per_mol": {"the rest": -5, "the ligand": 0}}, "ceilings_on_the_rate": {"method": "A rough ceiling, as no path was searched: the equilibrium constant, times the rate at which the two products would rejoin if every collision of hard spheres 5 Å across did so, and at most kT/h. A barrier to rejoining, a change of spin or the need to line up makes the real rate lower, perhaps by powers of ten. It's the forward rate alone, in the high-pressure limit, so a small molecule at a reactor's pressure can be far slower, and a surface far faster. The rates aren't checked against measurements, and an error of 10 kJ/mol changes one 8-fold at 300 °C. The methods share their entropies, whose error can be tenfold too, and isn't in the spread.", "200 °C": {"log10_of_the_rate_per_s": {"ωB97M-V": -50.5, "PBE0-D3(BJ)": -48.1, "r²SCAN-D4": -47.2, "ωB97M(2)": -50.5, "CCSD(T)": -50.0}, "spread_across_methods_in_powers_of_ten": 3.4, "in_ωB97M-V": {"set_by": "the products' parting", "ΔH_kJ_per_mol": 628, "log10_of_the_prefactor_of_exp(−ΔH/RT)_per_s": 18.9}}, "300 °C": {"log10_of_the_rate_per_s": {"ωB97M-V": -38.4, "PBE0-D3(BJ)": -36.4, "r²SCAN-D4": -35.6, "ωB97M(2)": -38.4, "CCSD(T)": -38.0}, "spread_across_methods_in_powers_of_ten": 2.8, "in_ωB97M-V": {"set_by": "the products' parting", "ΔH_kJ_per_mol": 628, "log10_of_the_prefactor_of_exp(−ΔH/RT)_per_s": 18.9}}, "400 °C": {"log10_of_the_rate_per_s": {"ωB97M-V": -29.9, "PBE0-D3(BJ)": -28.2, "r²SCAN-D4": -27.5, "ωB97M(2)": -29.9, "CCSD(T)": -29.6}, "spread_across_methods_in_powers_of_ten": 2.4, "in_ωB97M-V": {"set_by": "the products' parting", "ΔH_kJ_per_mol": 628, "log10_of_the_prefactor_of_exp(−ΔH/RT)_per_s": 18.9}}}, "species": [{"species": "BMe2(OH)", "name": "hydroxydimethylborane", "formula": "C2H7BO", "spin": "singlet", "starts_relaxed": {"by the learned potential": 24, "by DFT, until clearly higher": 1}, "in_PBE0-D3(BJ)": {"bonds_to_the_centre": [{"ligand": "Me", "count": 2, "distances_Å": {"B–C": 1.569}, "bond_order": 1.0, "relaxed_force_constant_N_per_m": 374, "ligand's_intrinsic_charge_e": -0.15}, {"ligand": "OH", "count": 1, "distances_Å": {"B–O": 1.365}, "bond_order": 1.22, "relaxed_force_constant_N_per_m": 620, "ligand's_intrinsic_charge_e": -0.19}], "angles_degrees": {"C–B–C": [122], "C–B–O": [117, 121]}, "centre's_charge_e": {"intrinsic": 0.5, "Bader": 2.13}, "dipole_moment_D": 1.38, "highest_filled_level_eV": -8.43, "orbital_gap_eV": 8.13, "zero_point_energy_kJ_per_mol": 242.4, "entropy_at_298_K_J_per_mol_K": 312, "strongest_harmonic_infrared_bands_[cm⁻¹,km/mol]": [[612, 69], [994, 97], [1235, 78], [1356, 221], [1367, 208]], "atoms_Å": "B 0.000 0.000 0.000; C 0.692 -0.928 -1.059; H 0.005 -1.689 -1.439; H 1.509 -1.479 -0.580; H 1.110 -0.375 -1.900; C -0.888 -0.577 1.166; H -1.169 0.155 1.928; H -1.814 -0.988 0.748; H -0.393 -1.415 1.666; O 0.201 1.343 -0.131; H -0.232 1.853 0.555"}}, {"species": "BMe2", "name": "dimethylboron", "formula": "C2H6B", "spin": "doublet", "⟨S²⟩_in_ωB97M-V": 0.751, "starts_relaxed": {"by the learned potential": 16, "by DFT, until clearly higher": 1}, "in_PBE0-D3(BJ)": {"bonds_to_the_centre": [{"ligand": "Me", "count": 2, "distances_Å": {"B–C": 1.544}, "bond_order": 1.09, "relaxed_force_constant_N_per_m": 382, "ligand's_intrinsic_charge_e": -0.12}], "angles_degrees": {"C–B–C": [129]}, "centre's_charge_e": {"intrinsic": 0.25, "Bader": 1.37}, "centre's_intrinsic_spin_population": 0.91, "dipole_moment_D": 1.06, "highest_filled_level_eV": -4.94, "orbital_gap_eV": 4.09, "zero_point_energy_kJ_per_mol": 193.3, "entropy_at_298_K_J_per_mol_K": 291, "strongest_harmonic_infrared_bands_[cm⁻¹,km/mol]": [[1009, 20], [1174, 29], [1328, 125], [1450, 16], [3056, 39]], "atoms_Å": "B 0.000 0.000 0.000; C -0.591 -1.391 -0.316; H -1.678 -1.278 -0.183; H -0.285 -2.186 0.365; H -0.435 -1.714 -1.353; C 0.295 1.178 -0.953; H -0.325 1.179 -1.859; H 1.333 1.023 -1.287; H 0.269 2.165 -0.491"}}, {"species": "OH", "name": "hydroxyl radical", "formula": "HO", "smiles": "[OH]", "spin": "doublet", "⟨S²⟩_in_ωB97M-V": 0.753}], "run_times": ["search over shapes, conformers and spins, with the learned potential OrbMol-v2, 3 runs (2 to 11 atoms): 14 to 33 s each on 4 vCPUs (AMD EPYC, Intel Xeon).", "PBE0-D3(BJ) relaxations and vibrations, in the DFT code, 3 runs (2 to 11 atoms): 5 to 60 s each on 4 vCPUs (AMD EPYC).", "single points in four functionals, with PBE0's charges and bond orders, in the DFT code, 3 runs (2 to 11 atoms): 8 to 56 s each on 4 vCPUs (AMD EPYC).", "CCSD(T) in a triple-zeta basis, and MP2 in a quadruple-zeta one, in the DFT code, 2 runs (9 to 11 atoms): 28 to 32 s each on 8 vCPUs (AMD EPYC).", "CCSD(T) in a triple-zeta basis, and MP2 in a quadruple-zeta one, in the DFT code (2 atoms): 3 s on 4 vCPUs (AMD EPYC).", "PBE0-D3(BJ) single points of the two unrelaxed fragments, in the DFT code (9 atoms): 8 s on 4 vCPUs (AMD EPYC)."]}